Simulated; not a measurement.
{"material": "amorphous SiO₂/largely crystalline HfO₂ with an oxide layer of 75% In and 25% V", "family": "dipole layers between amorphous silica and largely crystalline hafnia", "design": {"dopant": "In", "codopant": "V", "share": 25}, "added_cations_1e14_per_cm2": {"In": 5.44, "V": 1.81}, "method": "Learned potentials made this structure. NEP89 quenched the two films, and PET-MAD relaxed them, and then, with every mass set to 25 u, melted the middle of the stack at 5000 K, held it at 3200 K for 4.5 ps, cooled it to 1400 K in 9 ps and then to 100 K, and relaxed it. r²SCAN at 500 eV (PAW, Γ point, dipole correction) then relaxed it for up to 12 steps, towards 0.12 eV/Å. Atoms tagged 0 stayed where the potentials put them, and those tagged 2 moved as one body. The undoped stacks' and crystalline oxides' values were calculated beforehand in the DFT code, with the same PAW files. A threshold shift is the vacuum step of a blank, which is the same stack with a layer of HfO₂, less this stack's.", "check_against_measurements": "This method missed its check: for six elements, differences between mean shifts were 0.32 V off, where 0.25 was allowed and predicting no change gives 0.44. That supports a large change's direction, and not its size. The other quantities are unchecked. No measured shift was compared for In. No measured shift was compared for V.", "limits": "There is no silicon channel, gate metal or fixed charge, and the layer was put at the interface by hand. The potentials have no explicit long-range electrostatics. PET-MAD's energies favour large dipoles more than r²SCAN's do, so it probably exaggerates differences between layers. The slab's free faces can set its gap. The melt's height is fixed by an assumed volume for each oxide, which the added thickness mostly repeats.", "note": "This is one small glass. Its step scatters from glass to glass by 0.6 to 1.2 V, depending on the layer, so only the mean of many is a prediction. A state's shares are as the DFT code divides it among the atoms, and another division would give other shares.", "zero_of_the_shifts": "The blank only adds HfO₂ to HfO₂, which should shift nothing, yet its vacuum step lies 0.26 ± 0.05 V from that of the stack with no layer, for an unknown cause. So the zero of these shifts is unsure by about that much, and those from the blank were mostly more negative than the measured ones. This layer's mean shift is negative from the blank and positive from the stack with no layer, so the calculation doesn't show which way it moves a threshold.", "threshold_shift_of_all_cells_V": {"mean": -0.093, "standard_error": 0.066, "cells": 123, "mean_from_the_stack_with_no_layer": 0.174}, "r2SCAN": {"vacuum_step_hafnia_less_silica_eV": -0.72, "slab_gap_eV": 2.239, "highest_filled_state_shares": {"O": 0.95, "Si": 0.0, "Hf": 0.05, "V": 0.0, "In": 0.0}, "lowest_empty_state_shares": {"O": 0.27, "Si": 0.02, "Hf": 0.01, "V": 0.69, "In": 0.0}, "threshold_shift_V": -0.383, "largest_force_left_eV_per_angstrom": 3.278, "dopants": {"In": {"effective_coordination_number": 4.72, "oxygen_bond_angstrom": 2.106, "share_of_its_oxygens_on_Si": 0.12, "share_of_its_oxygens_on_Hf": 0.85}, "V": {"effective_coordination_number": 3.87, "oxygen_bond_angstrom": 1.704, "share_of_its_oxygens_on_Si": 0.38, "share_of_its_oxygens_on_Hf": 0.5}}, "Si_O_Si_bridges": 44, "oxygens_on_one_Si": 7, "O_O_bonds": 0}, "structure_from_the_learned_potentials": {"cell_angstrom": [10.5, 10.5, 29.0], "elements": "O Si O Si O O Si Si O Si O Si O O O O Si O O O O Si Si O O O Si O O O O O Si O O O O Si O O O O Si O O Si Si Si O O O Si O O Si O O O O O O Si Si O O O O O Si Si Si Si O O O O O Hf O Hf O Hf O O O O Hf O O O Hf O O O Hf Hf O O O O O Hf O O O Hf O O O O O Hf Hf Hf Hf Hf Hf O O Hf O O O O Hf Hf O Hf O O Hf O Hf O O O O Hf Hf Hf O O O O O V O O In O In O O In O V O In O O O O O O In In", "tags": "1100011110000011101010000110011010101000100101000000110010011111111111001212111211112212122112111112212212221221121221222122121222221111221212111111111111111111111111", "positions_angstrom": [[2.508, 10.303, 12.713], [6.662, 2.284, 11.046], [5.775, 4.204, 5.422], [0.482, 7.724, 6.065], [7.397, 4.171, 7.432], [3.156, 3.534, 9.751], [5.509, 9.164, 10.996], [2.397, 6.472, 11.123], [6.899, 3.482, 12.113], [7.151, 4.893, 5.985], [1.87, 5.605, 8.301], [2.647, 4.184, 8.311], [4.549, 8.046, 6.323], [10.038, 4.964, 7.297], [6.958, 2.631, 9.508], [8.107, 5.796, 11.491], [5.214, 6.396, 9.823], [0.224, 9.252, 5.521], [8.014, 7.631, 9.456], [6.677, 8.81, 7.436], [5.568, 9.67, 12.511], [1.114, 0.074, 5.974], [10.056, 5.0, 5.666], [2.691, 8.866, 8.226], [0.391, 0.531, 7.342], [5.345, 3.583, 15.222], [3.689, 2.944, 11.16], [0.072, 7.45, 7.641], [1.223, 1.496, 5.192], [10.028, 5.964, 9.73], [0.04, 0.763, 12.062], [8.544, 4.627, 5.161], [2.547, 9.1, 9.81], [0.797, 4.043, 5.185], [2.134, 2.3, 11.618], [3.434, 2.932, 5.477], [6.638, 9.821, 9.931], [5.918, 7.465, 6.954], [4.088, 4.281, 7.576], [10.306, 6.548, 5.183], [5.012, 1.974, 11.075], [8.363, 1.619, 7.527], [0.286, 5.98, 8.321], [10.077, 3.162, 11.272], [2.669, 10.062, 6.027], [8.911, 6.827, 10.526], [9.507, 0.617, 8.149], [7.537, 9.067, 8.782], [5.611, 6.534, 8.247], [2.092, 7.518, 6.013], [8.942, 9.605, 8.254], [4.738, 3.371, 6.379], [7.94, 1.348, 11.49], [9.786, 1.22, 9.608], [7.131, 2.637, 7.917], [1.788, 3.089, 7.439], [3.954, 3.888, 12.467], [5.706, 2.26, 7.15], [6.842, 6.506, 6.017], [5.976, 5.593, 13.187], [4.045, 9.355, 10.338], [9.509, 1.614, 11.132], [6.734, 5.059, 11.821], [5.861, 5.055, 10.452], [3.642, 6.203, 10.11], [1.742, 7.803, 10.421], [2.801, 6.898, 12.599], [1.736, 10.463, 10.196], [1.618, 0.571, 11.709], [0.95, 3.692, 11.955], [1.808, 2.898, 5.801], [3.081, 8.616, 6.661], [8.954, 0.235, 20.164], [2.036, 9.12, 23.835], [9.042, 2.722, 20.015], [5.536, 9.118, 23.831], [3.199, 8.554, 15.196], [0.354, 6.885, 19.688], [9.052, 5.472, 20.201], [3.787, 2.72, 23.397], [5.837, 9.628, 15.873], [2.179, 4.476, 18.266], [8.781, 8.887, 16.462], [7.917, 1.399, 15.102], [3.789, 4.19, 22.006], [7.288, 4.189, 22.015], [3.776, 2.121, 16.498], [2.045, 6.677, 23.779], [0.815, 6.068, 15.524], [0.286, 4.193, 22.018], [7.285, 2.716, 23.401], [8.902, 6.846, 14.37], [0.623, 3.105, 18.732], [9.035, 6.676, 23.786], [2.185, 7.145, 14.463], [9.047, 9.419, 18.443], [5.602, 0.533, 19.947], [5.559, 1.58, 17.245], [2.054, 5.458, 20.174], [2.04, 3.869, 23.827], [7.29, 1.464, 21.815], [5.561, 9.968, 17.852], [3.794, 6.718, 21.821], [0.278, 1.467, 21.82], [1.988, 0.464, 20.166], [5.539, 5.307, 22.303], [0.284, 9.438, 22.021], [7.289, 6.716, 21.824], [2.169, 3.47, 16.416], [3.785, 9.438, 22.014], [9.034, 3.867, 23.835], [9.222, 4.195, 18.561], [0.18, 1.472, 19.728], [3.787, 7.969, 23.407], [3.748, 6.945, 19.6], [0.286, 7.972, 23.414], [9.036, 5.308, 22.311], [9.136, 8.012, 19.914], [5.537, 1.424, 23.767], [7.286, 7.968, 23.411], [3.785, 1.463, 21.815], [3.627, 3.156, 18.625], [7.288, 9.436, 22.016], [5.538, 6.674, 23.78], [7.677, 10.021, 15.257], [0.284, 2.72, 23.405], [7.641, 0.413, 17.95], [5.537, 0.052, 22.298], [0.288, 6.719, 21.829], [9.034, 9.12, 23.839], [2.034, 0.056, 22.304], [5.534, 3.866, 23.828], [7.418, 6.83, 19.572], [0.307, 5.531, 18.129], [8.192, 6.055, 17.855], [9.182, 3.775, 16.476], [2.034, 1.428, 23.772], [9.034, 0.056, 22.304], [7.399, 1.615, 19.573], [2.039, 5.309, 22.305], [5.755, 7.554, 10.823], [9.032, 1.425, 23.778], [3.764, 1.261, 14.832], [5.576, 6.045, 20.041], [0.288, 8.135, 17.951], [9.498, 8.041, 13.367], [9.616, 7.794, 11.61], [3.37, 0.463, 17.703], [3.75, 1.48, 19.687], [0.892, 3.755, 13.512], [7.161, 2.747, 16.365], [6.922, 8.564, 18.67], [0.174, 0.192, 18.198], [4.112, 9.957, 13.997], [0.564, 8.324, 13.93], [4.733, 4.582, 13.95], [4.172, 8.68, 18.633], [9.649, 6.89, 16.505], [1.52, 5.053, 11.26], [1.981, 8.052, 19.94], [7.309, 3.29, 18.38], [3.644, 5.531, 14.71], [8.463, 9.392, 13.552], [3.308, 6.052, 17.931], [0.423, 3.997, 15.433], [2.015, 9.474, 18.377]]}, "structure_after_r2SCAN": {"cell_angstrom": [10.5, 10.5, 29.0], "elements": "O Si O Si O O Si Si O Si O Si O O O O Si O O O O Si Si O O O Si O O O O O Si O O O O Si O O O O Si O O Si Si Si O O O Si O O Si O O O O O O Si Si O O O O O Si Si Si Si O O O O O Hf O Hf O Hf O O O O Hf O O O Hf O O O Hf Hf O O O O O Hf O O O Hf O O O O O Hf Hf Hf Hf Hf Hf O O Hf O O O O Hf Hf O Hf O O Hf O Hf O O O O Hf Hf Hf O O O O O V O O In O In O O In O V O In O O O O O O In In", "tags": "1100011110000011101010000110011010101000100101000000110010011111111111001212111211112212122112111112212212221221121221222122121222221111221212111111111111111111111111", "positions_angstrom": [[2.572, 10.298, 12.682], [6.722, 2.413, 11.071], [5.775, 4.204, 5.422], [0.482, 7.724, 6.065], [7.397, 4.171, 7.432], [3.156, 3.584, 9.759], [5.559, 9.236, 11.024], [2.425, 6.57, 11.137], [7.0, 3.627, 12.106], [7.151, 4.893, 5.985], [1.87, 5.605, 8.301], [2.647, 4.184, 8.311], [4.549, 8.046, 6.323], [10.038, 4.964, 7.297], [6.961, 2.663, 9.505], [8.195, 5.923, 11.51], [5.242, 6.455, 9.831], [0.224, 9.252, 5.521], [8.001, 7.608, 9.406], [6.677, 8.81, 7.436], [5.65, 9.776, 12.557], [1.114, 0.074, 5.974], [10.056, 5.0, 5.666], [2.691, 8.866, 8.226], [0.391, 0.531, 7.342], [5.285, 3.954, 14.953], [3.732, 3.078, 11.191], [0.072, 7.45, 7.641], [1.223, 1.496, 5.192], [10.016, 5.88, 9.7], [0.13, 0.866, 12.047], [8.544, 4.627, 5.161], [2.603, 9.169, 9.804], [0.797, 4.043, 5.185], [2.221, 2.364, 11.637], [3.434, 2.932, 5.477], [6.691, 9.85, 9.946], [5.918, 7.465, 6.954], [4.088, 4.281, 7.576], [10.306, 6.548, 5.183], [5.068, 2.125, 11.161], [8.363, 1.619, 7.527], [0.286, 5.98, 8.321], [10.171, 3.21, 11.054], [2.669, 10.062, 6.027], [8.965, 6.845, 10.439], [9.507, 0.617, 8.149], [7.537, 9.067, 8.782], [5.611, 6.534, 8.247], [2.092, 7.518, 6.013], [8.942, 9.605, 8.254], [4.738, 3.371, 6.379], [8.0, 1.472, 11.494], [9.8, 1.161, 9.611], [7.131, 2.637, 7.917], [1.788, 3.089, 7.439], [3.924, 4.175, 12.384], [5.706, 2.26, 7.15], [6.842, 6.506, 6.017], [6.034, 5.846, 13.07], [4.105, 9.438, 10.339], [9.571, 1.668, 11.102], [6.814, 5.189, 11.792], [5.966, 5.136, 10.412], [3.684, 6.236, 10.163], [1.794, 7.868, 10.376], [2.783, 7.12, 12.59], [1.819, 10.547, 10.191], [1.705, 0.653, 11.707], [0.968, 3.743, 11.861], [1.808, 2.898, 5.801], [3.081, 8.616, 6.661], [9.179, 0.732, 19.656], [2.225, 9.727, 23.362], [9.288, 3.226, 19.611], [5.725, 9.725, 23.357], [2.832, 9.104, 15.475], [0.515, 7.447, 19.157], [9.201, 6.045, 19.738], [3.976, 3.328, 22.924], [5.734, 9.954, 15.436], [2.37, 4.953, 17.906], [8.638, 9.418, 15.833], [7.797, 1.575, 14.529], [3.978, 4.797, 21.533], [7.477, 4.796, 21.542], [3.932, 2.63, 16.109], [2.234, 7.284, 23.306], [0.744, 6.355, 15.077], [0.474, 4.8, 21.545], [7.474, 3.323, 22.928], [8.816, 7.191, 14.008], [0.807, 3.556, 18.234], [9.224, 7.283, 23.313], [2.162, 7.539, 14.433], [9.218, 9.959, 17.828], [5.81, 1.011, 19.492], [5.716, 1.985, 16.76], [2.235, 6.054, 19.712], [2.228, 4.476, 23.353], [7.479, 2.071, 21.342], [5.767, 10.452, 17.458], [3.983, 7.326, 21.347], [0.467, 2.074, 21.347], [2.147, 1.027, 19.764], [5.728, 5.915, 21.83], [0.472, 10.046, 21.548], [7.478, 7.324, 21.351], [2.402, 4.022, 16.019], [3.974, 10.045, 21.541], [9.223, 4.475, 23.361], [9.369, 4.666, 18.194], [0.418, 1.888, 19.216], [3.976, 8.577, 22.934], [3.909, 7.487, 19.1], [0.475, 8.579, 22.941], [9.225, 5.916, 21.837], [9.34, 8.576, 19.337], [5.726, 2.032, 23.294], [7.475, 8.576, 22.938], [3.974, 2.071, 21.342], [3.804, 3.62, 18.217], [7.477, 10.043, 21.543], [5.726, 7.281, 23.307], [7.484, 10.226, 14.444], [0.473, 3.328, 22.932], [7.886, 1.049, 17.495], [5.726, 0.659, 21.824], [0.477, 7.326, 21.356], [9.223, 9.727, 23.366], [2.223, 0.663, 21.83], [5.722, 4.474, 23.354], [7.587, 7.384, 19.121], [0.452, 5.983, 17.704], [8.25, 6.478, 17.415], [9.275, 4.026, 16.153], [2.223, 2.036, 23.298], [9.223, 0.663, 21.831], [7.628, 2.147, 19.221], [2.228, 5.916, 21.831], [5.771, 7.624, 10.834], [9.221, 2.033, 23.304], [3.668, 1.715, 14.47], [5.751, 6.618, 19.576], [0.269, 8.552, 17.213], [9.588, 8.307, 13.013], [9.845, 7.849, 11.343], [3.547, 0.919, 17.266], [3.91, 1.88, 19.216], [0.716, 3.624, 13.385], [7.511, 2.819, 16.106], [7.169, 9.122, 18.173], [0.424, 0.61, 17.638], [4.091, 10.292, 14.084], [0.578, 8.662, 13.736], [4.676, 5.013, 13.821], [4.47, 9.126, 18.132], [9.548, 7.32, 16.02], [1.534, 5.166, 11.304], [2.11, 8.64, 19.088], [7.445, 3.763, 18.032], [3.736, 6.073, 14.662], [8.553, 9.634, 12.841], [3.456, 6.543, 17.449], [0.55, 4.275, 15.232], [2.211, 9.743, 17.216]]}, "run_times": ["melt and quench of 2 cells with the learned potential PET-MAD, 64 runs (166 atoms): 2,128 to 5,548 s each on 4 vCPUs (AMD EPYC, Intel Xeon).", "r²SCAN relaxation, 127 runs (166 atoms): 118 to 1,987 s each on 16 vCPUs (AMD EPYC, Intel Xeon).", "HSE06 single point, 4 runs (166 atoms): 522 to 996 s each on 16 vCPUs (AMD EPYC, Intel Xeon)."]}